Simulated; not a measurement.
{"formula": "La2Co2Te", "space_group": "P6_3/mmc", "property": "plasma frequency and Fermi velocity", "method": {"name": "r²SCAN", "program": "The DFT code and BoltzTraP2 26.3.1", "known_error": "In our tests on 28 metals, its plasma frequencies missed the measured ones by 13% in the median and were mostly too high, most of all in the magnets Fe and FeSn, at 1.7 and 2.6 times the measured."}, "notes": ["BoltzTraP2 interpolated the bands from 208 irreducible k-points. The sums over the Fermi surface are at 300 K, without spin–orbit coupling. The plasma frequency is Drude's, unscreened. All electrons are taken to have one mean free path λ, which isn't calculated. Correlations that make electrons heavier are left out.", "These are the figures of the magnetic order that is given, and can change much with that order.", "The remaining notes are on the crystal's structure and ground state.", "r²SCAN can give a metal moments that are too large, or that the real one lacks, and can choose the wrong order."], "caution": "The crystal's structure or ground state is in some doubt; see the notes after the results.", "values": {"plasma_frequency_eV": 2.05, "rms_fermi_velocity_1e5_m_per_s": 3.22, "resistivity_times_mean_free_path_1e-16_ohm_m2": 41.2, "lowest_plasma_frequency_eV": 1.28, "highest_plasma_frequency_eV": 2.35, "resistivity_times_mean_free_path_along_best_axis_1e-16_ohm_m2": 32.6, "resistivity_times_mean_free_path_along_worst_axis_1e-16_ohm_m2": 87.9, "spin_polarisation_of_current_percent": -25}, "structure": {"cell": {"a": 4.153, "c": 17.191}, "sites": [["La", "4e", 0, 0, 0.1164], ["Co", "4f", "1/3", "2/3", 0.5043], ["Te", "2c", "1/3", "2/3", 0.25]], "relaxed_in": "r²SCAN", "starting_structure": "a calculated one, made by putting other elements into a structure from the Materials Project or the Crystallography Open Database and relaxing it with the learned potential PET-OMat"}, "ground_state": {"method": "r²SCAN", "program": "dft", "energy_above_hull_meV_per_atom": 60, "magnetic_order": "ferromagnetic", "kind_of_order_is_decided_in_this_method": false}, "notes_on_the_results": {"notes": ["The plasma frequency is 2.35 eV in the ab plane and 1.28 along c, with a root mean square of 2.05.", "The resistivity times λ is 32.6 × 10⁻¹⁶ Ω m² in the ab plane and 87.9 along c, with a harmonic mean of 41.2.", "The mean plasma frequency is 1.25 eV for the majority spin and 1.63 eV for the minority spin, which add in squares. In these sums the two spins have 0.26 and 0.14 states per eV and atom, with root-mean-square velocities of 2.44 and 4.29 × 10⁵ m/s. With one relaxation time, the current's spin polarisation is 25%, in favour of the minority spin.", "The remaining notes are on the crystal's structure and ground state.", "The magnetic order is undecided, since the lowest states are too close to rank with confidence."]}, "run_times": {"this_property": ["r²SCAN single point with band energies, 5 runs (10 atoms, 432 k-points, spin-polarised): from 19 s (bands at 32 k-points) to 43 s (bands at 208 k-points) on 16 vCPUs (AMD EPYC), summing to 2.9 min.", "BoltzTraP2, band interpolation and Boltzmann transport, 3 runs (10 atoms): from 5 s (11 bands, 32 irreducible k-points) to 7 s (12 bands, 208 irreducible k-points) on 4 vCPUs (AMD EPYC), summing to 18 s.", "Together these used 48 vCPU-minutes."]}}